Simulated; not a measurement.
{"formula": "SrNiBi2", "space_group": "P4/nmm", "property": "orbital make-up of the electronic states", "method": {"name": "r²SCAN+rVV10, with Löwdin's projections of the states", "program": "our DFT code", "known_error": "In our tests on 61 crystals, our DFT code and VASP agreed within 0.05 eV on a centre and 1 point on a share nine times in ten, but another choice of orbitals often changes a share by 10 to 60% of itself, and typically moves a centre by 0.1 eV, or by 0.3 for an early metal's d and 0.7 for a metal's p."}, "notes": ["Our DFT code projects the states on free atoms' orbitals, made orthogonal by Löwdin's method, and our own script averages over energy, so counts and shares are approximate.", "A shell's centre is the mean energy of the middle 80% of its filled states, over all its element's atoms, and its marks are the means around their 10% and 90% points. Its count includes its share of the bonds, so a formally empty shell has one too.", "Energies are from the Fermi level, and states are counted down to −12 eV, or −17 for Bi 6s and Bi 6p. A shell may have gaps between its marks, so its centre is a mean and needn't be a level. Weight in a distant band can pull a mark far out, and the centre too.", "Densities of states are of both spins, and are converged to about 5%, except beside narrow peaks and in dips. Those at the Fermi level are averaged over about 0.1 eV, so beside a steep edge they take in its tail.", "The rest of the states lies in shells that aren't named, such as most elements' outer s, or in no orbital, as between the atoms. Most metals' empty p shells aren't projected on, so their neighbours' counts and shares take in part of that weight.", "The empty d shell of Sr is projected on for the shares, and not for the counts.", "The d shell of Sr is wide enough to take in part of the neighbours' states, so its weight at the Fermi level can be too high.", "These states are calculated without spin–orbit coupling, which would split Bi 6p."], "structure": {"origin_choice": 2, "cell": {"a": 4.572, "c": 10.392}, "sites": [["Sr", "2c", 0.25, 0.25, 0.2426], ["Ni", "2a", 0.75, 0.25, 0], ["Bi", "2b", 0.75, 0.25, 0.5], ["Bi", "2c", 0.25, 0.25, 0.8789]], "relaxed_in": "r²SCAN+rVV10", "starting_structure": "a calculated one from the Alexandria database"}, "values": {"filled_shells": {"Ni 3d": {"electrons_per_atom": 9.0, "centre_eV": -1.66, "lower_mark_eV": -2.9, "upper_mark_eV": -0.7}, "Bi 6s": {"electrons_per_atom": 1.8, "centre_eV": -10.97, "lower_mark_eV": -12.0, "upper_mark_eV": -7.3}, "Bi 6p": {"electrons_per_atom": 3.8, "centre_eV": -2.57, "lower_mark_eV": -4.7, "upper_mark_eV": -0.6}}, "states_at_the_fermi_level_per_eV_per_atom": 0.63, "mean_states_per_eV_per_atom_in_ranges_from_the_fermi_level": {"−1.5 to 0 eV": 1.12, "−0.3 to 0 eV": 0.63, "0 to 0.3 eV": 0.57, "0 to 1.5 eV": 0.41}, "shares_at_the_fermi_level_percent": {"Bi 6p": 42, "Ni 3d": 33, "Sr 4d": 19, "Bi 6s": 2, "the rest": 4}, "states_at_the_fermi_level_per_eV_per_atom_of_its_element": {"Sr 4d": 0.48, "Ni 3d": 0.83, "Bi 6s": 0.022, "Bi 6p": 0.53}}, "ground_state": {"method": "r²SCAN+rVV10", "program": "our DFT code", "energy_above_hull_meV_per_atom": 84, "magnetic_order": "none"}, "notes_on_the_results": {"notes": ["Within 1.5 eV of the Fermi level the density of states, per eV and atom and averaged over about 0.1 eV, is highest (2.99) at the lower end of that range. Within 1.5 eV of the Fermi level it is lowest (0.26) at the upper end of that range."]}, "run_times": {"this_property": ["Our DFT code, r²SCAN+rVV10 single point with density of states, 2 runs (8 atoms, 256 k-points, 1,372-point k-mesh for the density of states): 17 to 24 s each on 16 vCPUs (Intel Xeon).", "Of these, the runs added for the analysis of the shells (methods run: r²SCAN+rVV10) used 6.4 vCPU-minutes.", "Of these, the runs added for the analysis of the Fermi level (methods run: r²SCAN+rVV10) used 4.5 vCPU-minutes.", "A calculation may also rest on runs that weren't added for it."]}}